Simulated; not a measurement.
{"formula": "CsMn2PuBr8", "space_group": "R-3", "property": "magnetic ground state among collinear orders", "method": {"name": "r²SCAN+U+rVV10 (U = 1.7 eV on Mn)", "program": "dft", "known_error": "On oxides and halides with a U in our tests, it told rightly whether a magnet has a net moment or is an antiferromagnet in 158 of 184, missed measured ordered moments by 0.3 μB on average, and gave an order to 10 of 11 that really have none."}, "notes": ["The moments are spins alone, and a site's is that within a sphere whose radius is about 0.4 of its atom's shortest bond.", "A label such as Br1 counts that element's sites, in the structure's order.", "The values with spin–orbit coupling rest on a further run, with no atom moved and the spins started along c. All the others leave it out. A small change in an actinide's spin doesn't show that the coupling matters little.", "A partly filled 5f shell has several states in r²SCAN, and a calculation can end in one that is up to 0.1 eV per atom above the lowest, with another gap and another ranking of the magnetic orders.", "The moments on plutonium are the spins alone, without the orbital moment, which opposes the spin and is usually as large or larger. The real moments on plutonium, and their order, may be quite different, or they may vanish. With five 5f electrons plutonium's real moment is about 1 μB at most, and with six it is zero, so a larger spin here doesn't mean a larger real moment.", "r²SCAN puts the filled 5f levels of plutonium too high and the empty ones too low, so the real gap may be much wider than r²SCAN's, as it was by 1.5 to 2 eV in our tests of three dioxides.", "With spin–orbit coupling a gap in r²SCAN+U+rVV10 is usually too narrow, so it needn't be nearer the real one than the gap without."], "caution": "Some of these results are doubtful; see the notes after them.", "values": {"magnetic_order": "antiferromagnetic", "kind_of_order_is_decided_in_this_method": true, "net_moment_μB_per_formula_unit": 0.0, "site_moments_μB": {"Mn": [4.36, -4.36], "Pu": [4.82, -4.82], "Br1": [0.03, -0.03], "Br2": [0.03, -0.03, 0.0]}, "with_spin_orbit": {"sizes_of_spin_moments_μB": {"Mn": 4.36, "Pu": 4.65}}, "without_it_on_the_same_k_points": {"sizes_of_spin_moments_μB": {"Mn": 4.36, "Pu": 4.82}}, "list_of_orders": [{"order": "the ground state's order (spins opposed in 1/3 of the Mn–Pu pairs at 4.73 Å and 1/3 of the Mn–Mn pairs at 6.20 Å)", "energy_meV_per_magnetic_atom": -3.6}, {"order": "spins opposed in 1/3 of the Mn–Pu pairs at 4.73 Å and 2/3 of the Mn–Mn pairs at 6.20 Å", "energy_meV_per_magnetic_atom": -3.1}, {"order": "parallel spins", "energy_meV_per_magnetic_atom": 0}, {"order": "Mn opposed to Pu (spins opposed in all of the Mn–Pu pairs at 4.73 Å and none of the Mn–Mn pairs at 6.20 Å)", "energy_meV_per_magnetic_atom": 9.8}]}, "structure": {"cell": {"a": 6.881, "c": 29.587}, "sites": [["Cs", "3a", 0, 0, 0], ["Mn", "6c", 0, 0, 0.2529], ["Pu", "3b", 0, 0, 0.5], ["Br", "6c", 0, 0, 0.3348], ["Br", "18f", 0.0177, 0.3548, 0.777]], "relaxed_in": "r²SCAN+U+rVV10 (U = 1.7 eV on Mn)", "starting_structure": "a calculated one from the Alexandria database"}, "ground_state": {"method": "r²SCAN+U+rVV10", "program": "dft", "energy_above_hull_meV_per_atom": 85}, "notes_on_the_results": {"notes": ["By their coarse meshes of k-points, the list's energies can be several meV off.", "The crystal's relaxation moved far from the starting structure.", "Spins are opposed in 1/3 of the Mn–Pu pairs at 4.72 Å and in 1/3 of the Mn–Mn pairs at 6.20 Å. The spins form (101) layers 1.4 to 3.0 Å apart, three up and three down.", "This is the lowest state found from 15 collinear starts. The list's distances and energies, per Mn or Pu atom, are from rougher runs with fewer k-points, on the structure relaxed from parallel spins. With the two compared states relaxed and with the full k-points, this state lies 6.8 meV per Mn or Pu atom below parallel spins. The list leaves out further states, from +0.2 up.", "In its magnetic order, a distortion strains the crystal by up to 0.3%, which is averaged out in the structure that is given."]}}